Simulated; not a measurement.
{"formula": "V8C2N", "space_group": "C2/m", "property": "Bader charges", "method": {"name": "r²SCAN, with Bader's analysis of the density", "program": "our DFT code", "known_error": "In our tests on over 100 crystals, our DFT code's and VASP's mean charges of an element differed by 0.01 e in the median, and by about 0.3 e at most, in perchlorates, where our DFT code's match a calculation with all the electrons."}, "notes": ["Sites are numbered by element in the order of the structure's list, and are given only where an element's atoms differ by 0.05 e or more.", "A Bader charge is not an oxidation state: in a salt it's usually smaller, and in an alloy it also counts how the atoms share the space.", "Our own script averages the atoms' charges, and gives any maximum of the density on a bond between two like atoms of a non-metal or metalloid to those atoms.", "Electrons between the atoms, as in an electride, count as an atom's unless the density has a maximum there."], "values": {"mean_charges_e": {"V": 0.71, "C": -1.93, "N": -1.83}, "charges_of_unlike_sites_e": {"V1": 0.54, "V2": 0.98, "V3": 0.66}, "mean_basin_volumes_Å3": {"V": 11.6, "C": 11.1, "N": 9.4}}, "structure": {"cell": {"a": 8.829, "b": 6.693, "c": 4.228, "beta": 92.52}, "sites": [["V", "4i", 0.1595, 0, 0.7127], ["V", "4i", 0.3883, 0, 0.2421], ["V", "8j", 0.1181, 0.2077, 0.2405], ["C", "4i", 0.3842, 0, 0.74], ["N", "2a", 0, 0, 0]], "relaxed_in": "r²SCAN", "starting_structure": "a calculated one from the Alexandria database"}, "ground_state": {"method": "r²SCAN", "program": "our DFT code", "energy_above_hull_meV_per_atom": 66, "magnetic_order": "none"}, "run_times": {"this_property": ["Our DFT code, r²SCAN single point with Bader charges (11 atoms, 720 k-points): 19 s on 16 vCPUs (AMD EPYC)."]}}